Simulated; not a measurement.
{"material": "amorphous Al₇₉Y₂₁ oxide", "family": "amorphous high-κ oxides", "design": {"base": "Al", "second": "Y", "second_percent": 21, "third": null, "third_percent": 0, "fourth": null, "fourth_percent": 0, "nitrogen": 0}, "nominal_atomic_percent": {"Al": 31.6, "O": 60.0, "Y": 8.4}, "method": "One cell of this glass, which learned potentials quenched from the melt and DFT then relaxed. One cell's values scatter about the glass's. Springs kept the hot anions from pairing. So fast a quench leaves more disorder than a real glass has, and the composition may really crystallise or unmix. VASP then calculated the cells in r²SCAN+rVV10 at one k-point, without spin. A learned potential proposes how the ions follow a strain or a field, and directions in which it slides are pinned. That can leave one cell's modulus a fifth too high. The moduli are Voigt's averages, an upper bound. Neighbours are counted within 1.32 times the cation's usual distance to its three nearest anions, and their means are over the cations. The mean bond length averages each kind of bond's median. The formation energy is from the elements' crystals and molecules, with no correction. The electrons' responses are plain r²SCAN's. The spectrum is of independent electrons on a finer mesh, with the empty bands raised by HSE06's shift. Tauc's line is fitted where α is 30,000 to 200,000 per cm, and no gap is given where it ends well below the cells' lowest transitions. The index is at 633 nm, from ε∞ in a finite field, with that spectrum's dispersion.", "check_against_measurements": {"summary": "Against measurements on dense films and bulk glasses of oxides and oxynitrides, this method's mean error, and its root-mean-square error in a change, were: density 1% low and 5% (45 cases); Young's modulus 18% low and 21% (29 cases); index 1% high and 3% (34 cases); dielectric constant κ 3% low and 37% (76 cases); Tauc gap 13% low and 23% (31 cases, and 1 with no value). Over amorphous materials of all sorts, they were 1% high and 2% for 50 bond lengths, and 1% high and 13% for 53 coordination numbers. No formation energy or thermal conductivity was compared.", "properties": {"density": {"bar": "met", "least_change_taken_as_resolved": "12%"}, "Young's modulus": {"bar": "missed, with an error in a change of 21% (23% among films), against a bar of 11% and 64% for predicting no change", "least_change_taken_as_resolved": "26%"}, "refractive index": {"bar": "missed, with an error in a change of 4.1% among films, against a bar of 3.5% and 19% for predicting no change", "least_change_taken_as_resolved": "7%"}, "dielectric constant κ": {"bar": "missed, with an error in a change of 37% (45% among films), against a bar of 15% and 90% for predicting no change", "least_change_taken_as_resolved": "57%"}, "Tauc gap": {"bar": "missed, with an error in a change of 23%, against a bar of 9% and 39% for predicting no change", "least_change_taken_as_resolved": "26%"}, "mean bond length": {"bar": "missed, with an error in a change of 2.7% among films, against a bar of 2% and 22% for predicting no change", "least_change_taken_as_resolved": "4%"}, "mean coordination number": {"bar": "missed, with an error in a change of 13% (15% among films), against a bar of 10% and 69% for predicting no change", "least_change_taken_as_resolved": "17%"}}}, "atoms_in_the_cell": {"Al": 31, "O": 60, "Y": 9}, "density_g_per_cm3": 3.801, "youngs_modulus_gpa": 146.58, "mean_coordination": 5.025, "mean_bond_length_angstrom": 1.959, "formation_energy_ev_per_atom": -3.37, "static_dielectric_constant": 12.141, "refractive_index": 1.77, "tauc_gap_ev": 5.869, "bulk_modulus_gpa": 123.168, "shear_modulus_gpa": 56.305, "electronic_dielectric_constant": 3.076, "hse06_gap_between_levels_at_gamma_ev": 5.35, "failures": [], "structure_from_the_learned_potential": {"cubic_cell_side_angstrom": 10.436, "positions_angstrom": {"Al": [[3.876, 10.107, 5.152], [8.583, 3.288, 2.775], [0.155, 5.945, 6.876], [6.331, 4.68, 6.952], [9.942, 0.461, 1.944], [5.267, 4.844, 9.517], [8.378, 7.313, 5.481], [1.004, 7.477, 4.342], [8.456, 4.783, 8.612], [1.257, 0.343, 4.917], [2.908, 5.809, 2.729], [1.098, 4.002, 9.275], [3.141, 2.449, 3.311], [4.737, 4.961, 4.858], [1.099, 3.659, 2.014], [9.248, 2.857, 10.41], [0.411, 9.822, 9.771], [3.403, 4.757, 7.507], [4.296, 7.533, 7.221], [8.096, 10.249, 10.378], [6.583, 1.951, 5.119], [1.665, 4.502, 5.21], [2.306, 6.871, 9.204], [7.945, 8.243, 2.335], [6.128, 1.984, 9.75], [8.621, 4.277, 5.523], [5.071, 7.783, 3.335], [7.413, 5.411, 1.062], [9.082, 8.222, 8.34], [5.305, 3.704, 1.959], [1.795, 9.496, 7.553]], "O": [[5.892, 3.679, 5.433], [3.966, 10.114, 0.969], [0.002, 0.929, 6.043], [2.506, 3.289, 8.506], [7.983, 3.775, 7.097], [7.733, 2.576, 9.395], [4.417, 9.386, 3.635], [8.334, 6.745, 1.623], [4.11, 4.507, 3.104], [3.702, 7.301, 2.307], [4.679, 5.869, 6.583], [4.9, 2.213, 2.851], [6.198, 8.393, 2.046], [5.144, 3.248, 0.18], [3.754, 5.799, 9.053], [7.672, 5.748, 5.643], [9.267, 6.363, 7.981], [9.979, 8.265, 10.034], [0.005, 0.267, 3.578], [5.171, 8.163, 8.609], [0.929, 10.43, 0.995], [9.049, 1.998, 1.622], [2.474, 2.45, 1.698], [6.638, 0.675, 0.382], [1.01, 5.743, 9.432], [8.239, 2.959, 4.458], [1.828, 5.461, 6.937], [2.459, 7.926, 0.117], [8.672, 4.718, 10.435], [7.058, 4.03, 2.155], [7.135, 0.746, 3.886], [1.791, 9.004, 4.701], [6.749, 5.397, 8.591], [7.511, 1.054, 6.491], [2.571, 7.889, 7.716], [2.109, 6.048, 4.326], [9.517, 0.72, 9.712], [4.994, 3.798, 7.97], [7.71, 9.186, 9.078], [5.003, 1.092, 8.7], [1.665, 3.397, 3.806], [3.307, 3.87, 5.767], [0.082, 9.206, 7.837], [5.058, 1.001, 5.633], [9.974, 3.614, 8.549], [5.723, 5.733, 0.609], [9.917, 4.365, 2.486], [0.688, 7.692, 2.639], [1.89, 0.077, 8.998], [8.091, 8.579, 6.666], [5.47, 6.406, 4.196], [10.339, 4.514, 5.762], [4.703, 8.835, 6.142], [0.577, 3.137, 0.293], [2.586, 0.178, 6.425], [8.225, 8.29, 4.035], [10.211, 7.138, 5.568], [8.608, 9.721, 1.587], [2.751, 0.885, 4.066], [1.85, 5.199, 1.542]], "Y": [[5.727, 0.259, 2.336], [0.032, 6.46, 0.951], [3.814, 2.016, 7.079], [8.721, 10.271, 4.996], [4.701, 7.95, 0.244], [9.208, 1.772, 7.624], [6.209, 9.8, 7.497], [2.961, 1.318, 10.4], [2.331, 9.201, 2.275]]}}, "structure_relaxed_by_dft": {"cubic_cell_side_angstrom": 10.429, "positions_angstrom": {"Al": [[3.886, 10.107, 5.144], [8.575, 3.278, 2.781], [0.156, 5.939, 6.882], [6.33, 4.676, 6.949], [9.939, 0.467, 1.933], [5.26, 4.838, 9.516], [8.372, 7.311, 5.478], [0.993, 7.47, 4.338], [8.449, 4.774, 8.612], [1.265, 0.345, 4.899], [2.907, 5.812, 2.722], [1.095, 4.0, 9.279], [3.146, 2.453, 3.308], [4.741, 4.954, 4.849], [1.096, 3.654, 2.016], [9.233, 2.844, 10.402], [0.412, 9.813, 9.754], [3.403, 4.741, 7.501], [4.293, 7.524, 7.201], [8.085, 10.246, 10.372], [6.581, 1.95, 5.125], [1.66, 4.498, 5.204], [2.309, 6.864, 9.196], [7.947, 8.246, 2.331], [6.119, 1.984, 9.74], [8.614, 4.27, 5.519], [5.071, 7.782, 3.325], [7.41, 5.403, 1.069], [9.063, 8.212, 8.344], [5.301, 3.718, 1.958], [1.789, 9.484, 7.536]], "O": [[5.896, 3.678, 5.428], [3.961, 10.114, 0.968], [0.026, 0.924, 6.043], [2.498, 3.276, 8.508], [7.978, 3.77, 7.093], [7.725, 2.57, 9.384], [4.411, 9.383, 3.628], [8.328, 6.745, 1.617], [4.108, 4.515, 3.102], [3.702, 7.302, 2.298], [4.676, 5.856, 6.58], [4.904, 2.226, 2.859], [6.201, 8.401, 2.044], [5.137, 3.243, 0.181], [3.742, 5.775, 9.049], [7.669, 5.744, 5.646], [9.256, 6.358, 7.984], [9.962, 8.263, 10.035], [0.013, 0.287, 3.566], [5.165, 8.145, 8.594], [0.932, 0.0, 0.982], [9.031, 1.995, 1.622], [2.487, 2.462, 1.691], [6.625, 0.676, 0.379], [1.009, 5.74, 9.417], [8.237, 2.941, 4.464], [1.829, 5.444, 6.928], [2.455, 7.927, 0.11], [8.659, 4.703, 0.002], [7.055, 4.026, 2.164], [7.123, 0.736, 3.895], [1.774, 9.002, 4.683], [6.741, 5.385, 8.59], [7.516, 1.054, 6.496], [2.571, 7.877, 7.706], [2.099, 6.045, 4.315], [9.509, 0.724, 9.71], [4.99, 3.788, 7.967], [7.692, 9.176, 9.081], [4.987, 1.087, 8.699], [1.666, 3.397, 3.8], [3.307, 3.861, 5.759], [0.082, 9.187, 7.842], [5.062, 1.0, 5.646], [9.965, 3.618, 8.55], [5.715, 5.718, 0.62], [9.907, 4.354, 2.491], [0.674, 7.687, 2.635], [1.891, 0.079, 8.977], [8.084, 8.574, 6.667], [5.46, 6.41, 4.2], [10.331, 4.512, 5.758], [4.706, 8.825, 6.127], [0.566, 3.135, 0.299], [2.596, 0.16, 6.415], [8.235, 8.289, 4.032], [10.201, 7.128, 5.57], [8.607, 9.722, 1.584], [2.762, 0.894, 4.065], [1.846, 5.197, 1.539]], "Y": [[5.719, 0.266, 2.336], [0.027, 6.46, 0.943], [3.792, 1.999, 7.088], [8.727, 10.272, 4.993], [4.698, 7.977, 0.242], [9.217, 1.77, 7.619], [6.203, 9.792, 7.485], [2.96, 1.33, 10.379], [2.323, 9.196, 2.264]]}}, "run_times": ["melt and quench on the learned potential PET-MAD-S 1.6, 6 runs (100 atoms): 3,110 to 4,288 s each on 4 vCPUs (AMD EPYC, Intel Xeon).", "r²SCAN+rVV10 relaxation in VASP, 6 runs (100 atoms): 208 to 643 s each on 16 vCPUs (AMD EPYC, Intel Xeon).", "r²SCAN response to a field in VASP, 4 runs (100 atoms): 832 to 1,912 s each on 16 vCPUs (AMD EPYC, Intel Xeon).", "r²SCAN+rVV10 force constants in VASP, 4 runs (100 atoms): 391 to 484 s each on 16 vCPUs (AMD EPYC, Intel Xeon).", "r²SCAN+rVV10 elastic constants in VASP, 6 runs (100 atoms): 559 to 1,022 s each on 16 vCPUs (AMD EPYC, Intel Xeon).", "HSE06 levels in VASP, 4 runs (100 atoms): 124 to 392 s each on 16 vCPUs (AMD EPYC, Intel Xeon).", "r²SCAN optical spectrum in VASP, 4 runs (100 atoms): 426 to 762 s each on 16 vCPUs (AMD EPYC)."]}